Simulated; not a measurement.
{"formula": "Mg3ZnSe4", "space_group": "P-43m", "property": "Seebeck coefficient against doping and temperature", "of": {"carriers": "electrons"}, "method": {"name": "Boltzmann equation at a constant relaxation time, on r²SCAN's bands with spin–orbit coupling and without rVV10", "program": "The DFT code and BoltzTraP2 26.3.1"}, "notes": ["BoltzTraP2 interpolated the bands from 70 k-points that symmetry leaves distinct, and misses further points near the edges by about 1 meV.", "Each mass is that of one parabolic band with as many electrons and the same conductivity or Seebeck coefficient.", "While one sign of carrier conducts, the coefficient depends on how the relaxation time changes with energy, and not on its length. The second set of values has scattering in proportion to the density of states, which in doped crystals missed measurements by more, nearly always falling short, and sometimes had the wrong sign.", "Doping only moves the Fermi level in the static crystal's bands, which is crude at 10²¹ per cm³. Phonon drag and polarons are left out, and whether the crystal can be so doped or so heated isn't calculated.", "The remaining notes are on the crystal's structure and ground state.", "The gap in r²SCAN+rVV10 is typically 20 to 30% too narrow, by our tests."], "caution": "Some of these results are doubtful; see the notes after them.", "structure": {"cell": {"a": 5.857}, "sites": [["Mg", "3c", 0, 0.5, 0.5], ["Zn", "1a", 0, 0, 0], ["Se", "4e", 0.2434, 0.2434, 0.2434]], "relaxed_in": "r²SCAN+rVV10", "starting_structure": "a calculated one from the Alexandria database"}, "values": {"net_doping_per_cm3": [1e+18, 1e+19, 1e+20, 1e+21], "seebeck_coefficient_microvolt_per_K": {"300 K": [-289, -117, -31, null], "600 K": [-379, -191, -62, null], "900 K": [-435, -243, -95, null]}, "seebeck_coefficient_with_scattering_by_density_of_states_microvolt_per_K": {"300 K": [-239, -81, -12, null], "600 K": [-326, -143, -24, null], "900 K": [-377, -187, -38, null]}, "conductivity_over_relaxation_time_1e18_per_ohm_m_s": {"300 K": [0.14, 1.3, 11, null], "600 K": [0.13, 1.2, 10, null], "900 K": [0.12, 1.2, 10, null]}, "fermi_level_above_the_conduction_band_bottom_eV": {"300 K": [-0.02, 0.08, 0.34, null], "600 K": [-0.1, 0.05, 0.33, null], "900 K": [-0.2, 0.0, 0.31, null]}, "conductivity_mass_in_electron_masses": {"300 K": [0.21, 0.22, 0.27, null], "600 K": [0.22, 0.23, 0.27, null], "900 K": [0.23, 0.24, 0.28, null]}, "seebeck_mass_in_electron_masses": {"300 K": [0.2, 0.2, 0.22, null], "600 K": [0.2, 0.21, 0.23, null], "900 K": [0.21, 0.21, 0.24, null]}, "highest_power_factor_over_relaxation_time_1e10_W_per_m_K2_s": {"300 K": 1.8, "600 K": 4.9, "900 K": 10}, "doping_at_that_power_factor_per_cm3": {"300 K": 8e+18, "600 K": 2e+19, "900 K": 2e+20}, "seebeck_coefficient_at_that_power_factor_microvolt_per_K": {"300 K": -134, "600 K": -135, "900 K": -72}, "with_a_coefficient_of_at_least_100_microvolt_per_K": {"highest_power_factor_over_relaxation_time_1e10_W_per_m_K2_s": {"900 K": 9.1}, "doping_at_that_power_factor_per_cm3": {"900 K": 5e+19}, "seebeck_coefficient_at_that_power_factor_microvolt_per_K": {"900 K": -125}}, "gap_of_these_bands_eV": 2.72}, "ground_state": {"method": "r²SCAN+rVV10", "program": "dft", "energy_above_hull_meV_per_atom": 31, "magnetic_order": "none"}, "notes_on_the_results": {"notes": ["The bands have a gap of 2.72 eV, against a gap of 2.84 eV without spin–orbit coupling.", "Within 0.3 eV of their bottom, the conduction bands have minima at Γ (one valley).", "A null Seebeck coefficient at one doping is where the Fermi level would lie over 0.5 eV beyond the gap, which wasn't calculated.", "The highest power factor is sought among the dopings of 10¹⁷ to 10²¹ per cm³ that give the coefficient the carriers' own sign, and leave the Fermi level within 0.5 eV of the gap. At 900 K it is still rising at one of those limits. At 900 K its coefficient is under 100 μV/K in size, so the carriers' own conduction of heat would leave a poor thermoelectric."], "on_the_method": {"known_error": "In our only tests with gaps over 1 eV in r²SCAN, on three oxides and TiCoSb, whose gaps reach 2.2 eV, it fell short of all 14 measured coefficients, typically by a third."}}, "run_times": {"this_property": ["r²SCAN single point, 2 runs (8 atoms): 7 s (54 k-points) and 27 s (256 k-points) on 4 vCPUs.", "r²SCAN single point with band energies, 2 runs (8 atoms, 54 k-points): 4 s (bands at 2 k-points) and 9 s (bands at 19 k-points) on 4 vCPUs.", "r²SCAN+SOC single point with band energies (8 atoms, 54 k-points, bands at 19 k-points): 9 s on 16 vCPUs (AMD EPYC).", "r²SCAN+SOC single point with band energies, 2 runs (8 atoms, 54 k-points): 23 s (bands at 20 k-points) and 41 s (bands at 59 k-points) on 4 vCPUs.", "BoltzTraP2, band interpolation and Boltzmann transport (8 atoms, 24 bands, 70 irreducible k-points): 9 s on 4 vCPUs (AMD EPYC).", "BoltzTraP2, band interpolation and search for valleys (8 atoms, 24 bands, 70 irreducible k-points): 2 s on 4 vCPUs (Intel Xeon).", "Together these used 11 vCPU-minutes."]}}